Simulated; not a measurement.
{"formula": "LaY3O6", "space_group": "Ia-3", "property": "vacancy", "of": {"defect": "O vacancy", "charge": 0}, "method": {"name": "r²SCAN supercell, relaxed in a fixed cell", "program": "dft", "known_error": "In 25 pure metals the vacancy's energy was 0.3 eV from the measured one on average and up to 1.1 eV off, and O's in twelve oxides 0.8 eV and up to 1.9; no alloy or metallic compound was checked, and of magnetic compounds only two oxides, whose O vacancies were 0.3 and 0.9 eV too high."}, "notes": ["It is in a supercell of 80 atoms that repeats every 10.8 Å.", "In the compound the chemical potential of O is at most its element's, and wherever it is lower, the vacancy costs less by as much.", "Only the neutral defect was calculated, though in a crystal with a gap a charged one may cost less.", "The remaining notes are on the crystal's structure and ground state.", "The gap in r²SCAN is typically 20 to 30% too narrow, by our tests."], "structure": {"cell": {"a": 10.801}, "sites": [["La", "8a", 0, 0, 0], ["Y", "24d", 0.2787, 0, 0.25], ["O", "48e", 0.1046, 0.1466, 0.6312]], "relaxed_in": "r²SCAN", "starting_structure": "an ordered model of a disordered alloy, made by putting other elements into a structure from the Materials Project or the Crystallography Open Database and relaxing it with the learned potential PET-OMat"}, "values": {"formation_energy_with_its_atom_put_in_its_element_eV": 6.92, "the_same_with_no_atom_moved_eV": 7.07, "element_as": "O₂ molecules", "change_of_net_moment_muB": 0.0}, "ground_state": {"method": "r²SCAN", "program": "dft", "energy_above_hull_meV_per_atom": 26, "magnetic_order": "none"}, "notes_on_the_results": {"notes": ["Relaxing moves the nearest atoms: 3 Y by 0.07 Å outwards on average; 1 La by 0.05 Å outwards.", "The crystal's gap in r²SCAN is 4.53 eV, and the vacancy leaves 2.0 electrons in it, about 3.3 eV above the valence band.", "A learned potential (PET-OMat) gave DFT its first guess, and found no other low minimum by pushing the atoms around this vacancy."]}, "run_times": {"this_property": ["The learned potential PET-OMat, relaxations of a supercell with a vacancy (79 atoms, 1 defect position): 33 s on 16 vCPUs (Intel Xeon).", "r²SCAN relaxation in a fixed cell, 2 runs (4 k-points): 24 s (80 atoms, 5 steps) and 29 s (79 atoms, 6 steps) on 16 vCPUs (AMD EPYC).", "r²SCAN single point, 4 runs (79 atoms): from 27 s (4 k-points) to 2.5 min (4 k-points, spin-polarised) on 16 vCPUs, summing to 6.0 min.", "r²SCAN single point, 2 runs (40 atoms): 14 s (2×2×2 k-mesh) and 26 s (54 k-points) on 4 vCPUs (AMD EPYC).", "Together these used 2.0 vCPU-hours.", "Its runs, timed or not, include those on the perfect crystal, but not any shared ones behind its element's energy."]}}